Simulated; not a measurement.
{"formula": "C9H9FN2O", "space_group": "P-1", "property": "refractive index and optical absorption", "method": {"name": "r²SCAN+rVV10 by independent particles, moved to HSE06's gap, without excitons, local fields, phonons or spin–orbit coupling", "program": "dft", "known_error": "In our tests on three crystals of molecules or rare-gas atoms the refractive index was 6 to 9% too high, partly because their relaxed cells are denser than the measured ones."}, "notes": ["Local fields, which are strong in a molecule or a molecular ion, would lower the index most along its bonds, and can halve the birefringence, though they hardly changed a carbonate's.", "The onsets rest on HSE06's gap, which is too narrow in such crystals, and leave out excitons, which lower a real edge and so take back much of that error, or reverse it. In our two tests, that gap lay 0.3 and 0.4 eV above the measured edge of absorption.", "Coordinates of k are in the reciprocal axes of the conventional cell.", "The remaining notes are on the crystal's structure and ground state.", "In a crystal of molecules, the gap in r²SCAN+rVV10 was typically 35 to 45% narrower than by G₀W₀ in our tests."], "structure": {"cell": {"a": 6.737, "b": 6.904, "c": 9.608, "alpha": 67.77, "beta": 80.73, "gamma": 74.22}, "sites": [["C", "2i", 0.0098, 0.2578, 0.3725], ["C", "2i", 0.0272, 0.1244, 0.2929], ["C", "2i", 0.1397, 0.0755, 0.8052], ["C", "2i", 0.151, 0.9314, 0.7223], ["C", "2i", 0.1746, 0.6594, 0.5609], ["C", "2i", 0.2444, 0.5543, 0.0766], ["C", "2i", 0.3308, 0.0756, 0.8659], ["C", "2i", 0.3394, 0.8496, 0.6562], ["C", "2i", 0.3503, 0.7166, 0.5757], ["H", "2i", 0.07, 0.35, 0.9359], ["H", "2i", 0.1756, 0.0632, 0.2439], ["H", "2i", 0.1766, 0.5593, 0.4967], ["H", "2i", 0.2967, 0.0745, 0.981], ["H", "2i", 0.3696, 0.5859, 0.1193], ["H", "2i", 0.3888, 0.22, 0.8005], ["H", "2i", 0.4527, 0.9338, 0.8686], ["H", "2i", 0.4787, 0.8932, 0.6639], ["H", "2i", 0.4974, 0.6593, 0.5228], ["O", "2i", 0.2742, 0.4228, 0.0133], ["N", "2i", 0.0407, 0.8076, 0.176], ["N", "2i", 0.0556, 0.6731, 0.0995], ["F", "2i", 0.1834, 0.3096, 0.3879]], "relaxed_in": "r²SCAN+rVV10", "starting_structure": "a measured one from the Crystallography Open Database"}, "values": {"refractive_index_at_long_wavelengths": 1.81, "electronic_permittivity": 3.29, "refractive_index_at_589_nm": 1.89, "refractive_index_at_589_nm_by_polarisation": {"at 49° from c": 1.51, "at 13° from a": 1.83, "at 40° from b": 2.25}, "birefringence_at_long_wavelengths": 0.614, "birefringence_at_589_nm": 0.74, "abbe_number": 14, "onset_of_direct_absorption_at_1_per_μm_eV": 3.92, "onset_above_band_gap_eV": 0.06, "onset_of_direct_absorption_at_10_per_μm_eV": 4.04, "direct_absorption_at_589_nm_per_μm": 0, "efficiency_of_an_ideal_solar_cell_0.5_μm_thick_by_direct_absorption_percent": 0.1}, "ground_state": {"method": "r²SCAN+rVV10", "program": "dft", "energy_above_hull_meV_per_atom": 281, "magnetic_order": "none"}, "notes_on_the_results": {"notes": ["Every transition is moved up by 0.82 eV, which makes the least direct gap 3.91 eV, as in HSE06. The band gap in HSE06 is 3.86 eV, and without phonons nothing is absorbed between the two.", "The transition across r²SCAN+rVV10's least direct gap, at a point near k = (0.3, 0.55, 0.59), is weak: its Kane energy 2|p|²/m is 0.08 eV, as a mean over polarisations. The first transition at that point whose mean Kane energy is 1 eV or more lies 0.18 eV higher.", "Some polarisation reaches 1 per μm at 3.91 eV, and at 4.63 eV all of them do, a spread of 0.72 eV. The first polarisation lies at 36° from c and the last at 19° from a, 70° apart.", "Up to 11 eV, the mean ε₂, smoothed by 0.1 eV, has peaks of 8.3 at 4.3 eV, 2.3 at 5.3 eV, 3.1 at 6.1 eV and 1.6 at 7.2 eV.", "The remaining notes are on the crystal's structure and ground state.", "Its volume ends 8% smaller than in the measured structure from which it began. The calculation leaves out thermal and zero-point expansion."]}, "run_times": {"this_property": ["HSE06 single point with band energies (44 atoms, 18 k-points, bands at 7 k-points): 21 s on 16 vCPUs (AMD EPYC).", "r²SCAN+rVV10 single point with independent-particle optics (44 atoms, 48 k-points, 24-point k-mesh for the optics, 169 bands, k·p interpolation between the k-points): 26 s on 16 vCPUs (AMD EPYC).", "r²SCAN+rVV10 single point with independent-particle optics (44 atoms, 48 k-points, 1 k-point for the optics, 61 empty bands): 21 s on 16 vCPUs (AMD EPYC).", "Together these used 18 vCPU-minutes."]}}